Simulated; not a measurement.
{"formula": "AgCu2SiF8", "space_group": "P-1", "property": "band gap", "method": {"name": "HSE06, without phonons or spin–orbit coupling", "program": "dft", "known_error": "In our tests on 44 magnetic insulators of 3d metals, HSE06 missed the measured gap, mostly an edge of absorption, by 0.7 eV on average, and was usually too wide."}, "notes": ["The least direct gap is taken within one spin.", "HSE06's band edges were sought on its k-mesh, at points where the ground state's bands lie at or near their edges, and where its own levels pointed to a narrower gap. So a place that symmetry doesn't fix is usually taken from those bands, and is only rough.", "Coordinates of k are in the reciprocal axes of the conventional cell.", "The remaining notes are on the crystal's structure and ground state.", "r²SCAN can choose the wrong magnetic order, or give one to a crystal that really has none."], "caution": "The crystal's structure or ground state is in some doubt; see the notes after the results.", "structure": {"cell": {"a": 4.478, "b": 4.899, "c": 7.087, "alpha": 76.35, "beta": 81.3, "gamma": 78.99}, "sites": [["Ag", "1a", 0, 0, 0], ["Cu", "2i", 0.3841, 0.4982, 0.2165], ["Si", "1b", 0, 0, 0.5], ["F", "2i", 0.185, 0.8284, 0.6957], ["F", "2i", 0.272, 0.8336, 0.3512], ["F", "2i", 0.2031, 0.2689, 0.4623], ["F", "2i", 0.3623, 0.2987, 1.0042]], "relaxed_in": "r²SCAN", "starting_structure": "a calculated one from the Alexandria database"}, "values": {"band_gap_eV": 0.65, "gap_type": "indirect", "valence_top_at": "zone-boundary point k = (0.5, 0, 0)", "conduction_bottom_at": "near k = (0.27, 0.29, −0.26)", "least_direct_gap_eV": 0.69, "least_direct_gap_at": "near k = (0.29, 0.23, −0.21)", "sizes_of_the_largest_moments_within_atomic_spheres_μB": {"Cu": 0.43}}, "ground_state": {"method": "r²SCAN", "program": "dft", "energy_above_hull_meV_per_atom": 78, "band_gap_eV": 0.14, "magnetic_order": "ferromagnetic", "kind_of_order_is_decided_in_this_method": false}, "notes_on_the_results": {"notes": ["Both edges belong to the minority spin.", "The remaining notes are on the crystal's structure and ground state.", "The magnetic order is undecided, since the lowest states are too close to rank with confidence."]}, "run_times": {"this_property": ["HSE06 single point with band energies, 3 runs (12 atoms, 60 k-points, spin-polarised): from 36 s (bands at 8 k-points) to 43 s (bands at 14 k-points) on 16 vCPUs (AMD EPYC), summing to 2.0 min.", "PBEsol+U single point, 2 runs (12 atoms, 18 k-points, spin-polarised): 7 to 11 s each on 4 vCPUs (AMD EPYC).", "PBEsol+U search for the lowest filling of the orbitals (12 atoms, 18 k-points, spin-polarised, light settings): 26 s on 4 vCPUs (AMD EPYC).", "Together these used 35 vCPU-minutes."]}}